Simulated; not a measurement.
{"formula": "PbS", "space_group": "Fm-3m", "property": "the optical frequencies, with the atoms that move in each", "method": {"name": "lattice dynamics at Γ, starting from the crystal as relaxed in SCAN", "program": "VASP 6.6.1", "run_in": "SCAN", "as_run": ["VASP calculated the vibrations at Γ from displacements in SCAN, for the relaxed crystal."], "in_general": "The harmonic frequencies at the zone centre of the primitive cell are calculated in the ground state's own method and magnetic order, for a metal or an insulator. They leave out the longitudinal shift, anharmonicity and the rest of the zone, so they can't show that a crystal is stable. Against 15 or more crystals' measurements, r²SCAN's and HSE06's highest frequency was typically 2 or 3% off, more if soft. Our DFT code gives the force constants, or VASP the forces on displaced atoms, from which our own scripts take them. The scripts impose the crystal's symmetry and the acoustic sum rule, and find the modes."}, "notes": ["VASP calculated the vibrations at Γ from displacements in SCAN, for the relaxed crystal."], "structure": {"cell": {"a": 5.955}, "sites": [["Pb", "4a", 0, 0, 0], ["S", "4b", 0.5, 0.5, 0.5]], "relaxed_in": "SCAN", "starting_structure": "a measured one from the Crystallography Open Database"}, "values": {"lowest_optical_vibration_at_Γ_in_cm⁻¹": 32, "highest_vibration_at_Γ_without_the_longitudinal_shift_in_cm⁻¹": 32}, "notes_on_the_results": {"notes": ["Optical vibrations at Γ in cm⁻¹: 32 (×3). Its kinetic energy is 87% S and 13% Pb. In a polar crystal these are the transverse frequencies.", "Each element's frequency in cm⁻¹, if one of its atoms moved in every primitive cell, all in step, with the other atoms held, as a root mean square over sites and directions: Pb 12 and S 29. The root mean square of all the frequencies at Γ, with the three acoustic ones as zero, is 22 cm⁻¹."]}, "run_times": {"this_calculation": ["VASP, SCAN forces in one displaced cell for Γ phonons, 8 runs (2 atoms): from 25 s (9×9×9 k-mesh) to 79 s (14×14×14 k-mesh) on 16 vCPUs, summing to 7.8 min."]}}